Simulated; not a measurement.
{"formula": "Ba3Np2PuO9", "space_group": "P-3m1", "property": "magnetic ordering temperature, exchange couplings and magnons", "method": {"name": "r²SCAN+U (U = 1 eV on Np and 1 eV on Pu) fit to collinear orders' energies, with a classical Monte Carlo", "program": "The DFT code and UppASD 6.0.2", "known_error": "Our tests had too few crystals with such spins to give its error."}, "notes": ["Because of the f moments of Np and Pu, none of the figures below is given as a value.", "The couplings are from the energies of collinear orders, with the relaxed crystal held. 20 runs were made, in cells of up to 30 atoms. The k-meshes have 18 to 36 points.", "The Curie–Weiss temperature is much rougher than an ordering temperature, and can have the wrong sign where couplings compete.", "With a U the couplings and magnons may still be too strong. Classical spins order too low, which can hide that in the temperature.", "The remaining notes are on the crystal's structure and ground state.", "The ground state's moments on neptunium and plutonium are the spins alone, without the orbital moments that spin–orbit coupling brings. The real moments on neptunium and plutonium, and their order, may be quite different, or they may vanish.", "r²SCAN+U can choose the wrong magnetic order, or give one to a crystal that really has none."], "structure": {"cell": {"a": 6.264, "c": 7.698}, "sites": [["Ba", "1a", 0, 0, 0], ["Ba", "2d", "1/3", "2/3", 0.3322], ["Np", "2d", "1/3", "2/3", 0.833], ["Pu", "1b", 0, 0, 0.5], ["O", "3e", 0.5, 0, 0], ["O", "6i", 0.1656, 0.8344, 0.6676]], "relaxed_in": "r²SCAN+U (U = 1 eV on Np and 1 eV on Pu)", "starting_structure": "a calculated one from the Alexandria database"}, "values": {"neel_temperature_K": null}, "ground_state": {"method": "r²SCAN+U", "program": "dft", "energy_above_hull_meV_per_atom": 44, "magnetic_order": "antiferromagnetic"}, "notes_on_the_results": {"notes": ["They are fitted to E = −Σ J e·e over pairs of unit vectors, so a positive J favours parallel spins. There are 12 couplings, out to 8.9 Å, which take in those of longer bonds. Of the couplings, 3 are too small to tell from none, and taken as none. The fit misses the energies by 0.01 meV per spin, where those energies span 7.6 meV per spin. The spins are Np 3.0 and Pu 4.0 μB, by the orders' net moments. Spin–orbit coupling is left out, and the functional describes the f moments of Np and Pu badly, so what follows may be far from the truth.", "The chief couplings in meV, each with the first atom's number of such neighbours and how their spins lie: Np–Pu −0.95 (3 at 4.43 Å, opposed), +0.05 (3 at 6.28 Å, parallel), −0.02 (3 at 7.67 Å, opposed), −0.06 (3 at 8.87 Å, parallel); Np–Np −1.84 (3 at 4.44 Å, opposed), −0.13 (3 at 6.27 Å, parallel), −0.08 (6 at 6.27 Å, parallel), +0.11 (3 at 8.87 Å, parallel); Pu–Pu −0.09 (6 at 6.26 Å, parallel).", "All of one atom's couplings add up to: Np +7.87, Pu +5.21 meV. In such a sum each counts as positive where it favours this order. In the model, parallel spins lie 7.6 meV per spin above this order, with the structure held.", "In the model this order is stable against every small turn, so no spiral, canting or other order lies lower.", "In a classical Monte Carlo (UppASD) it orders at 19 K, against 28 K in mean field. The Curie–Weiss temperature is −30 K for these classical spins.", "Magnons, by UppASD's linear spin-wave theory without anisotropy: their band is 5.3 meV wide, and long waves travel at 1.4 km/s.", "With the same couplings, quantum spins that all had one S would have mean-field and Curie–Weiss temperatures (S + 1)/S times as large as these classical ones. But the model's moments differ in size, and if the real spins do too, no such factor holds."]}, "run_times": {"this_property": ["r²SCAN+U single point, 17 runs (30 atoms, spin-polarised): from 16 s (36 k-points) to 2.9 min (24 k-points) on 16 vCPUs, summing to 17 min.", "r²SCAN+U single point, 3 runs (15 atoms, 36 k-points, spin-polarised): 77 s to 1.8 min each on 4 vCPUs (Intel Xeon), summing to 4.4 min.", "UppASD, classical Heisenberg Monte Carlo temperature scan with the model's ground state and spin waves (6 spins and 84 couplings per cell, supercells of some thousands of spins): 22 s on 16 vCPUs (AMD EPYC).", "Together these used 5.0 vCPU-hours."]}}